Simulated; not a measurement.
{"formula": "Eu3ZnNb2O9", "space_group": "P-3m1", "property": "relaxed structure and formation energy", "method": {"name": "r²SCAN", "program": "dft", "known_error": "On oxides and halides in our tests, it missed measured formation enthalpies by 0.07 eV per atom and volumes by 1% on average. Its competing phases and elements may have used any of our builds. Put on one zero, their energies agreed within 0.13 meV per atom in nine of ten, but about one magnetic run in fifty ended in another state."}, "notes": ["A learned potential took the relaxation's first steps, and DFT finished it. No distortion of lower symmetry was looked for, except any that an order of spins or orbitals brings, so the crystal may be unstable against one.", "The hull is built from a list of measured and predicted phases of these elements, in the same method. Most of those were relaxed by a learned potential and then loosely by DFT, which in a few left the potential's cell as it was.", "In our tests the cohesive energies of 22 transition metals missed by 0.4 eV per atom on average, and a compound carries its elements' errors in proportion.", "A label such as Eu1 counts that element's sites, in the structure's order.", "Our list of phases has no other structure of this formula, so none was compared.", "r²SCAN can make the volume of a compound of divalent Eu 5% too small.", "r²SCAN can choose the wrong magnetic order, or give one to a crystal that really has none."], "structure": {"cell": {"a": 5.656, "c": 6.953}, "sites": [["Eu", "1a", 0, 0, 0], ["Eu", "2d", "1/3", "2/3", 0.3387], ["Zn", "1b", 0, 0, 0.5], ["Nb", "2d", "1/3", "2/3", 0.8223], ["O", "3e", 0.5, 0, 0], ["O", "6i", 0.1691, 0.8309, 0.6723]], "relaxed_in": "r²SCAN", "before_relaxation": {"source": "a calculated one from the Open Quantum Materials Database", "space_group": "P-3m1", "cell": {"a": 5.614, "c": 6.906}, "sites": [["Eu", "1a", 0, 0, 0], ["Eu", "2d", "1/3", "2/3", 0.3358], ["Zn", "1b", 0, 0, 0.5], ["Nb", "2d", "1/3", "2/3", 0.8203], ["O", "3e", 0.5, 0, 0], ["O", "6i", 0.1672, 0.8328, 0.6716]]}}, "values": {"formation_energy_eV_per_atom": -2.958, "energy_above_hull_meV_per_atom": 43, "cohesive_energy_eV_per_atom": 6.05, "band_gap_eV": 0.12, "gap_is_direct": true, "least_direct_gap_eV": 0.12, "density_g_per_cm3": 7.34, "volume_Å3_per_atom": 12.84, "magnetic_order": "ferromagnetic", "kind_of_order_is_decided_in_this_method": true, "net_moment_μB_per_formula_unit": 21.0, "dimensions_of_bonding": 3, "is_polar": false, "nearest_neighbours_Å": {"Nb–O": 1.92, "Zn–O": 2.04, "Eu–O": 2.82}, "neighbours": {"Eu1": "12 O (6 at 2.82 and 6 at 2.83 Å) [EuO₁₂ cuboctahedron]", "Eu2": "12 O (3 at 2.82, 6 at 2.83 and 3 at 2.87 Å) [EuO₁₂ cuboctahedron]", "Zn": "6 O at 2.04 Å [ZnO₆ octahedron]", "Nb": "6 O (3 at 1.92 and 3 at 2.05 Å) [NbO₆ octahedron]", "O1": "2 Nb at 2.05 Å (180° apart) and 4 Eu (2 at 2.83 and 2 at 2.87 Å)", "O2": "1 Nb at 1.92 Å, 1 Zn at 2.04 Å (Nb–O–Zn 177°) and 4 Eu (2 at 2.82 and 2 at 2.83 Å)"}, "shortest_distances_of_other_pairs_Å": {"Eu–Nb": 3.36, "Eu–Zn": 3.45, "Zn–Nb": 3.96, "Eu–Eu": 3.96}, "lowest_mixture_of_other_formulas": [{"formula": "Eu2Nb2O7", "space_group": "Cmc2_1", "share_of_atoms": 0.55, "formation_energy_eV_per_atom": -3.191, "structure_is_by_analogy": true}, {"formula": "Eu3NbO6", "space_group": "P2_1/c", "share_of_atoms": 0.333, "formation_energy_eV_per_atom": -3.247, "structure_is_from": "the Materials Project"}, {"formula": "ZnO", "space_group": "P6_3mc", "share_of_atoms": 0.1, "formation_energy_eV_per_atom": -1.636, "structure_is_from": "the Materials Project"}, {"formula": "Zn", "share_of_atoms": 0.017}], "energy_above_that_mixture_meV_per_atom": 43}, "notes_on_the_results": {"notes": ["Through its 12 O, Eu1 shares faces with 6 Eu, 2 Zn and 6 Nb, and corners with 12 Eu. Through its 12 O, Eu2 shares faces with 6 Eu, 3 Zn and 5 Nb, and corners with 12 Eu. Through its 6 O, Zn shares faces with 8 Eu, and corners with 6 Nb. Through its 6 O, Nb shares faces with 8 Eu, and corners with 3 Zn and 3 Nb (Nb–O–Nb 180°).", "The formation energy is relative to distorted bcc Eu (antiferromagnetic in r²SCAN), hcp Zn, bcc Nb and O₂ molecules.", "The relaxed crystal is itself among the listed phases, one built by analogy with a form of Ba₃ZnNb₂O₉.", "The band gap is direct, at Γ. Both edges of the gap belong to the majority spin. r²SCAN puts europium's filled 4f states too high, so the real gap may be much wider than r²SCAN's."]}, "run_times": {"relaxation_and_ground_state": ["The learned potential PET-OMat, first guess at the structure, which DFT may not use (15 atoms): 8 s on 4 vCPUs (AMD EPYC).", "r²SCAN single point, 8 runs (spin-polarised): from 18 s (15 atoms, 4×4×4 k-mesh) to 58 s (30 atoms, 36 k-points, light settings) on 4 vCPUs (Intel Xeon), summing to 4.2 min.", "r²SCAN single point, 9 runs (spin-polarised): from 8 s (15 atoms, 288 k-points) to 66 s (60 atoms, 48 k-points, light settings) on 16 vCPUs, summing to 3.3 min.", "r²SCAN relaxation (15 atoms, 243 k-points, spin-polarised, 7 steps): 29 s on 16 vCPUs (Intel Xeon).", "r²SCAN single point with band energies, 2 runs (15 atoms, 288 k-points, spin-polarised): 35 s (bands at 4 k-points) and 39 s (bands at 105 k-points) on 16 vCPUs (Intel Xeon).", "Together these used 97 vCPU-minutes."]}}